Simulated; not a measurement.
{"formula": "CrTiV2O10", "space_group": "P-4m2", "property": "refractive index and optical absorption", "method": {"name": "r²SCAN+rVV10 by independent particles, moved to HSE06's gap, without excitons, local fields, phonons or spin–orbit coupling", "program": "dft", "known_error": "In our tests on 54 crystals with direct gaps over 1.2 eV, it missed the refractive index measured below the gap by 3% on average, while Abbe numbers were about a quarter too high, and absorption near the edge was often only half the measured."}, "notes": ["Local fields would lower the index and the absorption most for light polarised perpendicular to its layers. In our tests on four layered semiconductors, that index less the one within the layers was 0.2 to 0.6 too high, so a large birefringence may be half the real one, and a small one many times too small or of the wrong sign.", "The chromate ion also absorbs light below this gap, by an excitation within the ion, so the gap is no edge of absorption. The onsets and the Abbe number are then too high, and the index too low.", "The onsets share the error of HSE06's gap. We have no test on chromates, and in our tests on 35 oxides of other early transition metals with wide gaps, HSE06 lay 1.0 eV above the measured edge of absorption on average.", "The remaining notes are on the crystal's structure and ground state.", "The gap in r²SCAN+rVV10 is typically 20 to 30% too narrow, by our tests."], "values": {"refractive_index_at_long_wavelengths": 2.33, "electronic_permittivity": 5.44, "refractive_index_at_589_nm": 2.49, "refractive_index_at_589_nm_by_polarisation": {"across c": 2.57, "along c": 2.31}, "birefringence_at_long_wavelengths": 0.18, "birefringence_at_589_nm": 0.255, "abbe_number": null, "onset_of_direct_absorption_at_1_per_μm_eV": 2.86, "onset_above_band_gap_eV": 0.29, "onset_of_direct_absorption_at_10_per_μm_eV": 3.45, "direct_absorption_at_589_nm_per_μm": 0, "efficiency_of_an_ideal_solar_cell_0.5_μm_thick_by_direct_absorption_percent": 5.9}, "structure": {"cell": {"a": 6.54, "c": 4.124}, "sites": [["Cr", "1a", 0, 0, 0], ["Ti", "1b", 0.5, 0.5, 0], ["V", "2g", 0, 0.5, 0.1409], ["O", "2g", 0, 0.5, 0.7561], ["O", "4j", 0.2039, 0, 0.7701], ["O", "4k", 0.2672, 0.5, 0.243]], "relaxed_in": "r²SCAN+rVV10", "starting_structure": "a calculated one from the Materials Project"}, "ground_state": {"method": "r²SCAN+rVV10", "program": "dft", "energy_above_hull_meV_per_atom": 88, "magnetic_order": "none"}, "notes_on_the_results": {"notes": ["Every transition is moved up by 0.99 eV, which makes the least direct gap 2.57 eV, as in HSE06. That is also its band gap.", "The transition across r²SCAN+rVV10's least direct gap, at Γ, is forbidden or nearly so: its Kane energy 2|p|²/m is under 0.01 eV. The first transition at that point whose mean Kane energy is 1 eV or more lies 1.46 eV higher.", "Some polarisation reaches 1 per μm at 2.79 eV, and at 2.88 eV all of them do, a spread of 0.09 eV. By axis, it is first reached at 2.88 eV across c and 2.79 eV along c.", "Up to 10 eV, the mean ε₂, smoothed by 0.1 eV, has peaks of 8.0 at 4.7 eV, 6.0 at 7.7 eV and 6.0 at 8.7 eV.", "The mean index rises by 0.1444 from 656 to 486 nm, for an Abbe number of 10.3, which doesn't count, since the crystal absorbs at or near those wavelengths.", "Sunlight (AM1.5G) offers 5.4 mA/cm² above the band gap of 2.57 eV, of which a film 500 nm thick on a mirror, with no reflection at its front, absorbs 2.9. With only the radiative loss of a perfect absorber with that gap, a film's efficiency would be 5.9%."]}, "run_times": {"this_property": ["HSE06 single point with band energies (14 atoms, 54 k-points, bands at 4 k-points): 16 s on 16 vCPUs (AMD EPYC).", "r²SCAN+rVV10 single point with independent-particle optics (14 atoms, 90 k-points, 45-point k-mesh for the optics, 116 bands, k·p interpolation between the k-points): 36 s on 4 vCPUs (AMD EPYC).", "r²SCAN+rVV10 single point with independent-particle optics (14 atoms, 90 k-points, 1 k-point for the optics, 40 empty bands): 22 s on 4 vCPUs (AMD EPYC).", "Together these used 8.1 vCPU-minutes."]}}